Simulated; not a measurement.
{"formula": "MgZnTe2", "space_group": "Pna2_1", "property": "phonon spectrum", "method": {"name": "harmonic phonons by finite displacements in r²SCAN+rVV10", "program": "The DFT code for the forces and phonopy 4.13 for the interpolation, with our own scripts for the force constants and sums", "known_error": "In our tests of r²SCAN on insulators without moments, the highest optical frequency at Γ, without any longitudinal shift, was typically 1.3% from the measured one (91 crystals) and the entropy at 298 K 1.2% (62), with nine in ten within about 6 and 4%, but one soft polar mode was 30% too low."}, "notes": ["The force constants are from frozen waves at 8 distinct wavevectors, on a superlattice that is at least 14 Å across.", "The LO–TO splitting is from Born charges and ε∞ found by perturbation theory with r²SCAN.", "The optical frequencies at Γ are without the shift of the longitudinal modes.", "The sums over the modes are given whether or not the crystal survives to each temperature, and leave out anharmonicity and thermal expansion.", "An instability between the calculated wavevectors could be missed, as could a weak one to a uniform strain.", "The Debye temperature is that of a Debye spectrum with the same mean frequency, and can lie far from the usual one, which rests on the sound waves.", "The dispersion's lines are in the reciprocal axes of the conventional cell, and run from Γ up to the wave that doubles the primitive cell. A point with * is interpolated, which is least sure for the lowest branches, and can make a real mode imaginary. At ζ = 0 the longitudinal modes have their shift for that direction.", "Wavevectors q are in the reciprocal axes of the conventional cell.", "The values leave out spin–orbit coupling.", "The remaining notes are on the crystal's structure and ground state.", "The gap in r²SCAN+rVV10 is typically 20 to 30% too narrow, by our tests.", "With spin–orbit coupling a gap in r²SCAN+rVV10 is usually too narrow, so it needn't be nearer the real one than the gap without."], "values": {"has_imaginary_modes": false, "highest_frequency_cm-1": 278, "optical_frequencies_at_gamma_cm-1": [39, 40, 40, 54, 56, 60, 62, 63, 65, 71, 72, 72, 75, 76, 103, 103, 114, 118, 123, 129, 132, 165, 167, 170, 172, 172, 172, 173, 173, 173, 174, 177, 178, 241, 242, 245, 246, 247, 249, 251, 252, 254, 256, 260, 263], "highest_longitudinal_frequency_at_gamma_cm-1": 278, "frequencies_at_zone_boundary_cm-1": {"q = (0, 0, 1/2)": [32, 32, 33, 33, 49, 49, 49, 49, 51, 51, 51, 51, 69, 69, 71, 71, 89, 89, 119, 119, 122, 122, 130, 130, 169, 169, 171, 171, 172, 172, 173, 173, 176, 176, 181, 181, 243, 243, 245, 245, 248, 248, 258, 258, 264, 264, 273, 273], "q = (0, 1/2, 0)": [33, 33, 35, 35, 53, 53, 61, 61, 66, 66, 67, 67, 72, 72, 74, 74, 77, 77, 109, 109, 118, 118, 126, 126, 168, 168, 170, 170, 170, 170, 172, 172, 174, 174, 182, 182, 241, 241, 245, 245, 247, 247, 253, 253, 253, 253, 273, 273], "q = (1/2, 0, 0)": [33, 33, 36, 36, 39, 39, 51, 51, 54, 54, 63, 63, 73, 73, 74, 74, 78, 78, 111, 111, 122, 122, 130, 130, 168, 168, 171, 171, 172, 172, 173, 173, 175, 175, 181, 181, 242, 242, 246, 246, 251, 251, 252, 252, 256, 256, 273, 273], "q = (1/2, 1/2, 0)": [42, 42, 44, 44, 50, 50, 52, 52, 59, 59, 63, 63, 77, 77, 77, 77, 87, 87, 95, 95, 118, 118, 129, 129, 168, 168, 168, 168, 173, 173, 173, 173, 176, 176, 181, 181, 241, 241, 245, 245, 248, 248, 251, 251, 256, 256, 272, 272], "q = (0, 1/2, 1/2)": [44, 44, 46, 46, 48, 48, 51, 51, 53, 53, 61, 61, 72, 72, 76, 76, 91, 91, 101, 101, 121, 121, 130, 130, 169, 169, 170, 170, 172, 172, 174, 174, 176, 176, 181, 181, 242, 242, 245, 245, 249, 249, 256, 256, 260, 260, 274, 274], "q = (1/2, 0, 1/2)": [45, 45, 45, 45, 50, 50, 50, 50, 51, 51, 51, 51, 59, 59, 59, 59, 101, 101, 101, 101, 129, 129, 129, 129, 170, 170, 170, 170, 174, 174, 174, 174, 178, 178, 178, 178, 242, 242, 242, 242, 256, 256, 256, 256, 270, 270, 270, 270], "q = (1/2, 1/2, 1/2)": [49, 49, 50, 50, 52, 52, 53, 53, 56, 56, 58, 58, 63, 63, 63, 63, 107, 107, 108, 108, 116, 116, 118, 118, 170, 170, 171, 171, 174, 174, 175, 175, 177, 177, 178, 178, 241, 241, 242, 242, 252, 252, 255, 255, 267, 267, 271, 271]}, "dispersion_cm-1": {"(ζ, 0, 0)": {"ζ = 0": [0, 0, 0, 39, 40, 40, 54, 56, 60, 62, 63, 65, 71, 72, 72, 75, 76, 103, 103, 114, 118, 123, 129, 132, 165, 167, 170, 172, 172, 172, 173, 173, 174, 176, 177, 186, 241, 242, 245, 247, 249, 250, 251, 252, 256, 259, 263, 275], "ζ = 1/4*": [18, 19, 38, 39, 43, 51, 52, 52, 54, 55, 61, 62, 63, 64, 74, 75, 77, 100, 108, 110, 120, 124, 128, 132, 166, 168, 170, 171, 172, 172, 173, 174, 175, 176, 178, 184, 241, 242, 245, 246, 250, 251, 252, 254, 256, 256, 268, 275], "ζ = 1/2": [33, 33, 36, 36, 39, 39, 51, 51, 54, 54, 63, 63, 73, 73, 74, 74, 78, 78, 111, 111, 122, 122, 130, 130, 168, 168, 171, 171, 172, 172, 173, 173, 175, 175, 181, 181, 242, 242, 246, 246, 251, 251, 252, 252, 256, 256, 273, 273]}, "(0, ζ, 0)": {"ζ = 0": [0, 0, 0, 39, 40, 40, 54, 56, 60, 62, 63, 65, 71, 72, 72, 75, 76, 103, 103, 114, 118, 123, 129, 132, 165, 169, 170, 172, 172, 172, 173, 173, 174, 177, 178, 182, 241, 242, 245, 246, 247, 249, 252, 254, 256, 260, 263, 278], "ζ = 1/4*": [17, 18, 34, 44, 46, 51, 52, 52, 61, 62, 65, 68, 69, 70, 74, 76, 77, 89, 108, 114, 116, 121, 127, 130, 166, 169, 170, 171, 171, 172, 172, 173, 174, 174, 180, 183, 241, 241, 245, 245, 247, 250, 250, 254, 254, 257, 267, 277], "ζ = 1/2": [33, 33, 35, 35, 53, 53, 61, 61, 66, 66, 67, 67, 72, 72, 74, 74, 77, 77, 109, 109, 118, 118, 126, 126, 168, 168, 170, 170, 170, 170, 172, 172, 174, 174, 182, 182, 241, 241, 245, 245, 247, 247, 253, 253, 253, 253, 273, 273]}, "(0, 0, ζ)": {"ζ = 0": [0, 0, 0, 39, 40, 40, 54, 56, 60, 62, 63, 65, 71, 72, 72, 75, 76, 103, 103, 114, 118, 123, 129, 132, 166, 167, 170, 172, 172, 172, 173, 173, 173, 177, 178, 184, 241, 245, 246, 246, 247, 251, 252, 254, 256, 260, 263, 274], "ζ = 1/4*": [19, 19, 38, 39, 44, 45, 50, 51, 54, 55, 62, 64, 65, 67, 68, 71, 73, 110, 111, 119, 119, 121, 123, 133, 169, 170, 170, 171, 171, 172, 173, 174, 174, 177, 178, 183, 242, 245, 245, 246, 247, 251, 254, 255, 260, 264, 266, 275], "ζ = 1/2": [32, 32, 33, 33, 49, 49, 49, 49, 51, 51, 51, 51, 69, 69, 71, 71, 89, 89, 119, 119, 122, 122, 130, 130, 169, 169, 171, 171, 172, 172, 173, 173, 176, 176, 181, 181, 243, 243, 245, 245, 248, 248, 258, 258, 264, 264, 273, 273]}}, "density_of_states": {"bin_width_cm-1": 20, "percent_of_modes": [0, 4, 18, 13, 2, 7, 6, 0, 23, 2, 0, 0, 19, 6]}, "mean_frequency_cm-1": 143, "mean_frequency_by_element_cm-1": {"Mg": 230, "Zn": 135, "Te": 104}, "debye_temperature_of_the_mean_frequency_K": 275, "widest_gap_cm-1": 54, "branch_groups": [{"branches": 24, "range_cm-1": [0, 133], "kinetic_energy_percent": {"Te": 76, "Zn": 18}}, {"branches": 12, "range_cm-1": [165, 186], "kinetic_energy_percent": {"Zn": 64, "Te": 36}}, {"branches": 12, "range_cm-1": [240, 278], "kinetic_energy_percent": {"Mg": 87, "Te": 12}}], "zero_point_energy_meV_per_atom": 26.7, "vibrational_free_energy_meV_per_atom": {"50 K": 25, "100 K": 19, "200 K": -5, "298 K": -41, "600 K": -194, "1000 K": -457}, "vibrational_entropy_J_per_K_mol_atoms": {"50 K": 6.8, "100 K": 16.3, "200 K": 30.3, "298 K": 39.5, "600 K": 56.5, "1000 K": 69.1}, "isochoric_heat_capacity_J_per_K_mol_atoms": {"50 K": 10.0, "100 K": 17.3, "200 K": 22.4, "298 K": 23.7, "600 K": 24.6, "1000 K": 24.8}, "isochoric_specific_heat_at_298_K_J_per_g_K": 0.275, "mean_on_site_force_constant_N_per_m": {"Mg": 82, "Zn": 83, "Te": 108}, "rms_displacement_along_one_axis_at_298_K_Å": {"Mg": 0.135, "Zn": 0.132, "Te": 0.118}, "rms_displacement_along_one_axis_at_0_K_Å": {"Mg": 0.063, "Zn": 0.051, "Te": 0.042}, "rms_displacement_by_axis_at_298_K_Å": {"Mg": {"a": 0.136, "b": 0.133, "c": 0.136}, "Zn": {"a": 0.131, "b": 0.133, "c": 0.133}, "Te": {"a": 0.119, "b": 0.118, "c": 0.117}}}, "structure": {"cell": {"a": 7.643, "b": 8.867, "c": 7.255}, "sites": [["Mg", "4a", 0.0863, 0.1233, 0], ["Zn", "4a", 0.0795, 0.6258, 0.0014], ["Te", "4a", 0.0734, 0.6169, 0.3659], ["Te", "4a", 0.0925, 0.1337, 0.3842]], "relaxed_in": "r²SCAN+rVV10", "starting_structure": "a calculated one from the Alexandria database"}, "ground_state": {"method": "r²SCAN+rVV10", "program": "dft", "energy_above_hull_meV_per_atom": 17, "magnetic_order": "none"}, "notes_on_the_results": {"notes": ["The zone's boundary is listed only where a wave doubles the cell. The softest mode there has 73% of its kinetic energy on Te and 20% on Zn, and moves the atoms mostly along a."]}, "run_times": {"this_property": ["r²SCAN+rVV10 single point (16 atoms, 64 k-points): 2.3 min on 4 vCPUs (Intel Xeon).", "r²SCAN+rVV10 single point, 108 runs: from 11 s (16 atoms, 64 k-points) to 2.1 min (32 atoms, 32 k-points) on 16 vCPUs, summing to 72 min.", "r²SCAN DFPT permittivity and Born charges with their ground state (16 atoms, 36 k-points, further k-points of its own for the field's response): 2.6 min on 16 vCPUs (Intel Xeon).", "phonopy, phonon spectrum and thermal properties from given force constants (16 atoms): 6 s on 4 vCPUs (Intel Xeon).", "phonopy, phonon density of states from given force constants (16 atoms): 2 s on 4 vCPUs (Intel Xeon).", "phonopy, phonon dispersion from given force constants (16 atoms): 3 s on 4 vCPUs (Intel Xeon).", "Together these used 20 vCPU-hours."]}}